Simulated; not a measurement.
{"formula": "Pb2MgWO6", "space_group": "Fm-3m", "property": "Seebeck coefficient against doping and temperature", "of": {"carriers": "holes"}, "method": {"name": "Boltzmann equation at a constant relaxation time, on r²SCAN's bands with spin–orbit coupling", "program": "The DFT code and BoltzTraP2 26.3.1", "known_error": "In our only tests with gaps over 1 eV in r²SCAN, on three oxides and TiCoSb, whose gaps reach 2.2 eV, it fell short of all 14 measured coefficients, typically by a third."}, "notes": ["BoltzTraP2 interpolated the bands from 76 k-points that symmetry leaves distinct, and misses further points near the edges by about 3 meV.", "Each mass is that of one parabolic band with as many holes and the same conductivity or Seebeck coefficient.", "While one sign of carrier conducts, the coefficient depends on how the relaxation time changes with energy, and not on its length. The second set of values has scattering in proportion to the density of states, which in doped crystals missed measurements by more, nearly always falling short, and sometimes had the wrong sign.", "Doping only moves the Fermi level in the static crystal's bands, which is crude at 10²¹ per cm³. Phonon drag and polarons are left out, and whether the crystal can be so doped or so heated isn't calculated.", "The remaining notes are on the crystal's structure and ground state.", "A real form can lie above another if it is made at high pressure or temperature. DFT can also misrank two forms, as r²SCAN puts rutile above anatase, and hcp Co above bcc.", "The gap in r²SCAN is typically 20 to 30% too narrow, by our tests."], "structure": {"cell": {"a": 7.971}, "sites": [["Pb", "8c", 0.25, 0.25, 0.25], ["Mg", "4a", 0, 0, 0], ["W", "4b", 0.5, 0.5, 0.5], ["O", "24e", 0.2591, 0, 0]], "relaxed_in": "r²SCAN", "starting_structure": "a calculated one from the Materials Project"}, "values": {"net_doping_per_cm3": [1e+18, 1e+19, 1e+20, 1e+21], "seebeck_coefficient_microvolt_per_K": {"300 K": [512, 316, 138, 69], "600 K": [629, 432, 247, 138], "900 K": [734, 537, 345, 194]}, "seebeck_coefficient_with_scattering_by_density_of_states_microvolt_per_K": {"300 K": [457, 263, 95, -46], "600 K": [550, 352, 162, 3], "900 K": [620, 422, 227, 55]}, "conductivity_over_relaxation_time_1e18_per_ohm_m_s": {"300 K": [0.054, 0.54, 5.2, 31], "600 K": [0.044, 0.43, 4.1, 28], "900 K": [0.031, 0.31, 3.0, 24]}, "fermi_level_below_the_valence_band_top_eV": {"300 K": [-0.09, -0.03, 0.05, 0.22], "600 K": [-0.24, -0.12, 0.01, 0.18], "900 K": [-0.45, -0.27, -0.08, 0.12]}, "conductivity_mass_in_electron_masses": {"300 K": [0.52, 0.52, 0.55, 0.9], "600 K": [0.65, 0.65, 0.69, 1.0], "900 K": [0.91, 0.91, 0.94, 1.2]}, "seebeck_mass_in_electron_masses": {"300 K": [1.2, 1.2, 1.2, 2.4], "600 K": [1.4, 1.4, 1.5, 2.7], "900 K": [2.2, 2.2, 2.3, 3.0]}, "highest_power_factor_over_relaxation_time_1e10_W_per_m_K2_s": {"300 K": 15, "600 K": 53, "900 K": 90}, "doping_at_that_power_factor_per_cm3": {"300 K": 1e+21, "600 K": 1e+21, "900 K": 1e+21}, "seebeck_coefficient_at_that_power_factor_microvolt_per_K": {"300 K": 69, "600 K": 138, "900 K": 194}, "with_a_coefficient_of_at_least_100_microvolt_per_K": {"highest_power_factor_over_relaxation_time_1e10_W_per_m_K2_s": {"300 K": 9.8}, "doping_at_that_power_factor_per_cm3": {"300 K": 1e+20}, "seebeck_coefficient_at_that_power_factor_microvolt_per_K": {"300 K": 140}}, "gap_of_these_bands_eV": 2.72}, "ground_state": {"method": "r²SCAN", "program": "dft", "energy_above_hull_meV_per_atom": 16, "magnetic_order": "none"}, "notes_on_the_results": {"notes": ["The bands have a gap of 2.72 eV, against a gap of 2.81 eV without spin–orbit coupling.", "Within 0.3 eV of their top, the valence bands have maxima at X (3 valleys), at X (3 valleys, 0.23 eV lower), at Γ (one valley, 0.27 eV lower) and at Γ (one valley, 0.29 eV lower). Valleys with a barrier of under 15 meV between them count as one.", "The highest power factor is sought among the dopings of 10¹⁷ to 10²¹ per cm³ that give the coefficient the carriers' own sign, and leave the Fermi level within 0.5 eV of the gap. At 300, 600 and 900 K it is still rising at one of those limits. At 300 K its coefficient is under 100 μV/K in size, so the carriers' own conduction of heat would leave a poor thermoelectric.", "The remaining notes are on the crystal's structure and ground state.", "The crystal lies 16 meV per atom above another structure of this formula, a measured one (COD 1001662) in space group Pnma."]}, "run_times": {"this_property": ["r²SCAN+SOC single point with band energies, 2 runs (10 atoms, 4×4×4 k-mesh, bands at 20 k-points): 11 to 15 s each on 4 vCPUs (Intel Xeon).", "r²SCAN+SOC single point with band energies (10 atoms, 4×4×4 k-mesh, bands at 68 k-points): 12 s on 16 vCPUs (Intel Xeon).", "BoltzTraP2, band interpolation and Boltzmann transport (10 atoms, 11 bands, 76 irreducible k-points): 6 s on 4 vCPUs (Intel Xeon).", "BoltzTraP2, band interpolation and search for valleys (10 atoms, 11 bands, 76 irreducible k-points): 3 s on 4 vCPUs (Intel Xeon).", "Together these used 5.5 vCPU-minutes."]}}